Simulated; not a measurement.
{"formula": "MgScVO4", "space_group": "C2/m", "property": "magnetocrystalline anisotropy and orbital moments", "method": {"name": "r²SCAN with spin–orbit coupling, in the projected form, by second variation, without the spins' canting", "program": "dft", "known_error": "Our tests hardly cover such a crystal, and so don't give its error. r²SCAN has no unique form for spins that can tilt. On 60 random magnets with small cells, in the DFT code but with older PAW data and coarser k-meshes, the spin–orbit part in its multicollinear form, which we trust less, differed from the projected form's by a median of 21%, and had the other sign for 6."}, "notes": ["Spin–orbit coupling is added to the collinear state by second variation. In r²SCAN the spin moments within atomic spheres are V ±1.52 μB. This calculation leaves out the U, so its moments and gap differ from the ground state's. Without spin–orbit coupling, and on a rough k-mesh, the gap is about 0.9 eV.", "The remaining notes are on the crystal's structure and ground state.", "In our tests on oxides, the gap in r²SCAN with a U missed measured ones by 0.5 eV on average, and was about as often too wide as too narrow.", "r²SCAN+U can choose the wrong magnetic order, or give one to a crystal that really has none.", "With a U, an order of the d orbitals can distort a crystal far more than it really does."], "caution": "Some of these results are doubtful; see the notes after them.", "values": {"anisotropy_constant_MJ_per_m3": 0.088, "anisotropy_energy_meV_per_magnetic_atom": 0.044, "easy_axis": "b", "hard_axis": "[0.44 0 1]", "direction_is_clear_of_the_known_error": false, "orbital_moments_μB": {"spins along b": {"V": -0.036}, "spins along [1 0 −0.56]": {"V": -0.033}}}, "structure": {"cell": {"a": 10.541, "b": 5.994, "c": 6.14, "beta": 125.31}, "sites": [["Mg", "4i", 0.3772, 0, 0.6262], ["Sc", "2a", 0, 0, 0], ["Sc", "2c", 0, 0, 0.5], ["V", "4e", 0.25, 0.25, 0], ["O", "4i", 0.2448, 0, 0.2243], ["O", "4i", 0.2454, 0, 0.7703], ["O", "8j", 0.0131, 0.2353, 0.7622]], "relaxed_in": "r²SCAN+U (U = 1 eV on V)", "starting_structure": "a calculated one from the Alexandria database"}, "ground_state": {"method": "r²SCAN+U", "program": "dft", "energy_above_hull_meV_per_atom": 34, "magnetic_order": "antiferromagnetic"}, "notes_on_the_results": {"notes": ["In the calculated order, spins are parallel out to 3.00 Å, and opposed in all of the V–V pairs at 5.27 Å and in all at 5.30 Å. The real crystal's pattern can be another.", "These values may be far off, even in sign, since it is an insulator whose V has 2 of one spin's d orbitals, and none of the other's, over 80% full.", "The easiest direction comes out as b. Spins along [1 0 −0.56] cost 0.044 meV per magnetic atom more, and along [0.44 0 1], the hardest, 0.150. The barrier between the first two is K = 0.088 MJ/m³. K is less than semilocal functionals usually miss by in an insulator, so which direction is easier isn't settled.", "In meV per magnetic atom, the energy along [1 0 −0.56] less that along b is made of +0.0182 from spin–orbit coupling in second variation and +0.0254 from the dipolar fields between the atoms (without a sample's shape). Half the change in each element's spin–orbit energy is Mg −0.0001, Sc −0.0003, V +0.0189, O −0.0003. That splits what two elements cause together equally between them, and would add up to the first part if second order were exact.", "Orbital moments are means over a site's atoms, projected on orthogonalised (Löwdin) atomic orbitals, in second variation, and positive where parallel to the atom's spin.", "The dipolar part is summed over the spin density of the run without spin–orbit coupling. It leaves out each atom's field on itself, taking an atom to be all the points that lie nearest to it. With touching spheres as the atoms, it would be +0.0239 meV per magnetic atom, in place of +0.0254.", "In its projected form, r²SCAN sees the spin density only along the direction that is being tested, so a tilt of the spins away from that direction has no exchange field. Symmetry lets the spins cant when they lie along some of these directions. The projected form leaves out the energy of that canting, which can exceed the whole anisotropy, and reverse its sign. Second variation in the multicollinear form, which includes canting but can also give an ion a false anisotropy, above all one of spin ½, would make the whole energy along [1 0 −0.56] less that along b +0.064 meV per magnetic atom, in place of +0.044.", "The finest k-mesh has 600 points, with a smearing of 0.05 eV. The directions are compared by their free energies at that smearing. The PAW data and the cutoff, of 594 eV, are the defaults of the DFT code.", "The anisotropy is for 0 K, and includes the dipolar energy. We haven't tested the orbital moments against measurements. The anisotropy belongs to the distorted crystal, and can be quite different in space group Imma, with which the relaxation began.", "The remaining notes are on the crystal's structure and ground state.", "The crystal's structure is within 0.1 Å of space group Imma.", "The crystal's relaxation began in space group Imma with 14 atoms in the primitive cell, and didn't keep that symmetry."]}, "run_times": {"this_property": ["r²SCAN single point, 2 runs (28 atoms, spin-polarised): 76 s (32 k-points) and 83 s (75 k-points) on 8 vCPUs (Intel Xeon).", "NumPy and SciPy, dipolar sum over the spin density: 26 s on 8 vCPUs (Intel Xeon).", "r²SCAN single point with force-theorem magnetic anisotropy, continued from the converged state, 2 runs (28 atoms, 75 k-points, 600-point k-mesh for the non-self-consistent bands, spin-polarised): 14 min each on 8 vCPUs (Intel Xeon).", "Together these used 4.1 vCPU-hours."]}}